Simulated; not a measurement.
{"material": "amorphous Sn₇₆Ga₁₆Hf₈ oxide", "family": "amorphous oxide semiconductors", "design": {"base": "Sn", "second": "Hf", "second_percent": 8, "third": "Ga", "third_percent": 16, "fourth": null, "fourth_percent": 0}, "nominal_atomic_percent": {"Ga": 5.48, "Hf": 2.74, "O": 65.75, "Sn": 26.03}, "method": "One cell of this glass, which learned potentials quenched from the melt and DFT then relaxed. One cell's values scatter about the glass's. Springs kept the hot anions from pairing. So fast a quench leaves more disorder than a real glass has, and the composition may really crystallise or unmix. VASP then calculated the cells in r²SCAN+rVV10 at one k-point, without spin. A cell counts as relaxed if no force is over 0.15 eV/Å. A learned potential proposes how the ions follow a strain or a field, and directions in which it slides are pinned. That can leave one cell's modulus a fifth too high. The moduli are Voigt's averages, an upper bound. Neighbours are counted within 1.32 times the cation's usual distance to its three nearest anions, and their means are over the cations. The mean bond length averages each kind of bond's median. The formation energy is from the elements' crystals and molecules, whose runs had their own cutoff and k-meshes, with no correction. The electrons' responses are plain r²SCAN's. ε∞ is from our DFT code, by perturbation theory on a 3×3×3 mesh, with the cells as VASP had relaxed them. The ions' part of κ is VASP's, with Born charges from a finite field at one k-point. The spectrum is VASP's, of independent electrons on a 3×3×3 mesh, with the empty bands raised by HSE06's shift. Tauc's line is fitted where α is 30,000 to 200,000 per cm, and no gap is given where it ends well below the cells' lowest transitions. The index is at 633 nm, from our DFT code's ε∞, with that spectrum's dispersion.", "check_against_measurements": {"summary": "Against measurements on dense films and bulk glasses of oxides and oxynitrides, this method's mean error, and its root-mean-square error in a change, were: density 1% low and 5% (45 cases); Young's modulus 18% low and 21% (29 cases); index 1% high and 3% (34 cases); dielectric constant κ 3% low and 37% (76 cases); Tauc gap 13% low and 23% (31 cases, and 1 with no value). Over amorphous materials of all sorts, they were 1% high and 2% for 50 bond lengths, and 1% high and 13% for 53 coordination numbers. No formation energy or thermal conductivity was compared. Those cases had ε∞ from VASP's finite field at one k-point, so the index and κ with our DFT code's ε∞ haven't been compared with measurements.", "properties": {"density": {"bar": "met", "least_change_taken_as_resolved": "12%"}, "Young's modulus": {"bar": "missed, with an error in a change of 21% (23% among films), against a bar of 11% and 64% for predicting no change", "least_change_taken_as_resolved": "26%"}, "refractive index": {"bar": "missed, with an error in a change of 4.1% among films, against a bar of 3.5% and 19% for predicting no change", "least_change_taken_as_resolved": "7%"}, "dielectric constant κ": {"bar": "missed, with an error in a change of 37% (45% among films), against a bar of 15% and 90% for predicting no change", "least_change_taken_as_resolved": "57%"}, "mean bond length": {"bar": "missed, with an error in a change of 2.7% among films, against a bar of 2% and 22% for predicting no change", "least_change_taken_as_resolved": "4%"}, "mean coordination number": {"bar": "missed, with an error in a change of 13% (15% among films), against a bar of 10% and 69% for predicting no change", "least_change_taken_as_resolved": "17%"}}}, "atoms_in_the_cell": {"Ga": 6, "Hf": 2, "O": 67, "Sn": 27}, "density_g_per_cm3": 6.778, "youngs_modulus_gpa": 136.393, "mean_coordination": 5.771, "mean_bond_length_angstrom": 2.04, "formation_energy_ev_per_atom": -1.897, "static_dielectric_constant": 16.983, "refractive_index": 2.151, "bulk_modulus_gpa": 126.407, "shear_modulus_gpa": 51.658, "electronic_dielectric_constant": 4.394, "hse06_gap_between_levels_at_gamma_ev": 2.282, "failures": [], "structure_from_the_learned_potential": {"cubic_cell_side_angstrom": 10.75, "positions_angstrom": {"Ga": [[4.142, 7.714, 7.827], [2.861, 2.852, 5.956], [10.608, 2.333, 4.003], [1.175, 2.489, 8.603], [9.645, 7.985, 4.95], [7.641, 7.072, 7.172]], "Hf": [[3.791, 3.819, 10.688], [8.348, 4.365, 5.416]], "O": [[0.813, 1.474, 5.303], [10.023, 2.103, 8.095], [3.263, 6.496, 3.132], [7.982, 4.979, 3.529], [3.862, 1.862, 7.307], [9.311, 2.999, 1.957], [4.972, 0.829, 2.707], [3.428, 7.287, 6.134], [5.146, 4.055, 9.16], [1.36, 6.22, 7.721], [10.21, 4.952, 9.846], [8.939, 2.467, 4.838], [5.865, 6.676, 7.674], [3.6, 3.423, 1.979], [8.269, 2.441, 9.978], [2.371, 4.659, 4.71], [8.502, 5.917, 1.267], [8.566, 0.328, 6.399], [0.608, 5.986, 2.364], [3.054, 10.178, 5.878], [9.12, 0.516, 0.766], [4.314, 4.188, 6.259], [6.868, 7.556, 10.132], [2.618, 0.386, 2.014], [0.517, 1.654, 10.332], [6.503, 1.459, 7.869], [1.989, 9.105, 3.847], [2.284, 8.832, 7.96], [9.017, 7.267, 8.332], [1.451, 3.468, 6.922], [2.194, 3.778, 9.398], [3.469, 1.95, 4.468], [7.312, 4.016, 7.164], [4.603, 9.03, 3.492], [1.527, 0.862, 7.8], [2.349, 5.208, 0.603], [5.032, 9.202, 0.657], [8.61, 6.55, 5.614], [5.123, 5.659, 0.744], [6.354, 3.316, 1.734], [0.607, 6.979, 5.198], [10.178, 8.258, 3.103], [10.499, 0.584, 3.039], [7.214, 8.675, 6.441], [8.214, 9.166, 4.108], [2.654, 8.079, 0.982], [3.78, 6.689, 9.31], [1.008, 2.962, 2.583], [4.955, 9.516, 8.029], [6.358, 0.613, 0.375], [6.356, 2.663, 4.897], [9.71, 4.559, 6.959], [7.835, 10.179, 9.087], [8.54, 8.716, 0.874], [5.213, 4.733, 3.572], [6.012, 10.571, 5.312], [0.399, 7.394, 10.317], [7.613, 5.193, 9.631], [2.904, 10.387, 9.932], [3.946, 1.926, 10.463], [6.277, 7.368, 2.486], [10.368, 4.401, 4.45], [0.543, 9.731, 0.988], [10.496, 10.059, 8.749], [10.696, 9.316, 5.936], [7.726, 0.644, 2.833], [5.914, 6.763, 5.087]], "Sn": [[5.009, 2.749, 3.328], [2.2, 4.722, 2.618], [7.541, 1.038, 4.77], [4.202, 5.799, 4.972], [6.32, 8.587, 4.508], [0.828, 1.123, 1.45], [10.59, 0.439, 6.688], [9.415, 0.772, 9.575], [4.396, 7.661, 1.858], [5.734, 5.981, 9.528], [9.717, 4.846, 2.469], [1.38, 5.687, 9.61], [3.435, 10.681, 3.926], [7.736, 1.979, 1.193], [8.835, 3.912, 8.682], [0.726, 5.179, 6.139], [6.6, 5.4, 2.17], [1.254, 9.185, 9.837], [1.816, 8.493, 5.857], [6.928, 9.444, 10.731], [3.322, 10.74, 7.89], [4.277, 0.344, 0.768], [8.916, 6.777, 10.217], [9.172, 9.895, 2.379], [5.527, 3.066, 7.405], [1.195, 8.083, 2.283], [6.77, 10.353, 7.356]]}}, "structure_relaxed_by_dft": {"cubic_cell_side_angstrom": 10.737, "positions_angstrom": {"Ga": [[4.111, 7.7, 7.829], [2.816, 2.834, 5.942], [10.602, 2.336, 3.998], [1.178, 2.488, 8.609], [9.627, 7.984, 4.943], [7.621, 7.046, 7.152]], "Hf": [[3.8, 3.818, 10.687], [8.313, 4.35, 5.402]], "O": [[0.855, 1.49, 5.297], [10.005, 2.09, 8.068], [3.255, 6.496, 3.134], [7.967, 4.96, 3.515], [3.841, 1.867, 7.307], [9.296, 3.009, 1.941], [4.982, 0.822, 2.709], [3.432, 7.291, 6.111], [5.158, 4.043, 9.162], [1.363, 6.226, 7.697], [10.223, 4.938, 9.811], [8.935, 2.454, 4.85], [5.833, 6.663, 7.662], [3.595, 3.414, 1.983], [8.255, 2.436, 9.954], [2.354, 4.647, 4.706], [8.499, 5.919, 1.258], [8.554, 0.318, 6.383], [0.606, 5.984, 2.368], [3.062, 10.162, 5.884], [9.134, 0.529, 0.768], [4.294, 4.179, 6.255], [6.86, 7.545, 10.104], [2.621, 0.383, 2.024], [0.519, 1.658, 10.314], [6.476, 1.446, 7.858], [1.982, 9.102, 3.854], [2.289, 8.809, 7.961], [9.01, 7.263, 8.306], [1.431, 3.479, 6.937], [2.223, 3.775, 9.388], [3.473, 1.944, 4.463], [7.294, 3.999, 7.157], [4.593, 9.014, 3.485], [1.527, 0.854, 7.794], [2.35, 5.203, 0.616], [5.018, 9.179, 0.647], [8.594, 6.531, 5.586], [5.11, 5.669, 0.749], [6.334, 3.321, 1.71], [0.603, 6.975, 5.187], [10.157, 8.245, 3.091], [10.497, 0.582, 3.051], [7.195, 8.655, 6.424], [8.198, 9.164, 4.095], [2.643, 8.073, 0.974], [3.741, 6.638, 9.303], [1.011, 2.957, 2.57], [4.958, 9.498, 8.039], [6.357, 0.605, 0.376], [6.36, 2.675, 4.889], [9.676, 4.56, 6.94], [7.828, 10.166, 9.069], [8.52, 8.714, 0.878], [5.2, 4.732, 3.567], [5.989, 10.559, 5.301], [0.396, 7.38, 10.303], [7.615, 5.191, 9.614], [2.905, 10.379, 9.93], [3.953, 1.921, 10.459], [6.279, 7.371, 2.488], [10.338, 4.397, 4.442], [0.542, 9.723, 1.0], [10.487, 10.032, 8.754], [10.682, 9.322, 5.929], [7.725, 0.657, 2.821], [5.913, 6.734, 5.079]], "Sn": [[5.006, 2.747, 3.324], [2.196, 4.719, 2.617], [7.526, 1.032, 4.758], [4.189, 5.783, 4.978], [6.313, 8.561, 4.492], [0.836, 1.124, 1.45], [10.579, 0.463, 6.671], [9.401, 0.763, 9.557], [4.387, 7.641, 1.846], [5.728, 5.973, 9.516], [9.704, 4.853, 2.464], [1.422, 5.694, 9.588], [3.441, 10.667, 3.936], [7.726, 1.985, 1.178], [8.827, 3.903, 8.666], [0.706, 5.177, 6.132], [6.59, 5.401, 2.166], [1.258, 9.174, 9.84], [1.807, 8.484, 5.863], [6.913, 9.426, 10.704], [3.329, 10.731, 7.891], [4.276, 0.34, 0.778], [8.927, 6.763, 10.19], [9.172, 9.892, 2.368], [5.505, 3.061, 7.403], [1.202, 8.069, 2.3], [6.764, 10.332, 7.34]]}}, "run_times": ["r²SCAN response to a field in our DFT code, 4 runs (97 to 102 atoms): 33 to 37 s each on one H100."]}